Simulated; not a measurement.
{"material": "amorphous SiO₂/largely crystalline HfO₂ with an oxide layer of Ac", "family": "dipole layers between amorphous silica and largely crystalline hafnia", "design": {"dopant": "Ac", "codopant": null, "share": 50}, "added_cations_1e14_per_cm2": {"Ac": 7.26}, "method": "Learned potentials made this structure. NEP89 quenched the two films, and PET-MAD relaxed them, and then, with every mass set to 25 u, melted the middle of the stack at 5000 K, held it at 3200 K for 4.5 ps, cooled it to 1400 K in 9 ps and then to 100 K, and relaxed it. r²SCAN at 500 eV (PAW, Γ point, dipole correction) then relaxed it for up to 12 steps, towards 0.12 eV/Å. Atoms tagged 0 stayed where the potentials put them, and those tagged 2 moved as one body. The undoped stacks' and crystalline oxides' values were calculated beforehand in the DFT code, with the same PAW files. A threshold shift is the vacuum step of a blank, which is the same stack with a layer of HfO₂, less this stack's.", "check_against_measurements": "This method missed its check: for six elements, differences between mean shifts were 0.32 V off, where 0.25 was allowed and predicting no change gives 0.44. That supports a large change's direction, and not its size. The other quantities are unchecked. No measured shift was compared for Ac.", "limits": "There is no silicon channel, gate metal or fixed charge, and the layer was put at the interface by hand. The potentials have no explicit long-range electrostatics. PET-MAD's energies favour large dipoles more than r²SCAN's do, so it probably exaggerates differences between layers. The slab's free faces can set its gap. The melt's height is fixed by an assumed volume for each oxide, which the added thickness mostly repeats.", "note": "This is one small glass. Its step scatters from glass to glass by 0.6 to 1.2 V, depending on the layer, so only the mean of many is a prediction. A state's shares are as the DFT code divides it among the atoms, and another division would give other shares.", "zero_of_the_shifts": "The blank only adds HfO₂ to HfO₂, which should shift nothing, yet its vacuum step lies 0.26 ± 0.05 V from that of the stack with no layer, for an unknown cause. So the zero of these shifts is unsure by about that much, and those from the blank were mostly more negative than the measured ones.", "threshold_shift_of_all_cells_V": {"mean": -0.705, "standard_error": 0.076, "cells": 128, "mean_from_the_stack_with_no_layer": -0.44}, "r2SCAN": {"vacuum_step_hafnia_less_silica_eV": -1.694, "slab_gap_eV": 2.859, "highest_filled_state_shares": {"Si": 0.02, "O": 0.95, "Hf": 0.0, "Ac": 0.03}, "lowest_empty_state_shares": {"Si": 0.0, "O": 0.48, "Hf": 0.52, "Ac": 0.0}, "threshold_shift_V": 0.221, "largest_force_left_eV_per_angstrom": 0.607, "dopants": {"Ac": {"effective_coordination_number": 5.82, "oxygen_bond_angstrom": 2.534, "share_of_its_oxygens_on_Si": 0.41, "share_of_its_oxygens_on_Hf": 0.59}}, "Si_O_Si_bridges": 43, "oxygens_on_one_Si": 11, "O_O_bonds": 0}, "structure_from_the_learned_potentials": {"cell_angstrom": [10.5, 10.5, 30.0], "elements": "Si Si O O O O O Si O O Si O O O Si O O O Si O O Si Si O O O O Si O O O O Si O Si O Si O Si O O O O O Si O Si Si Si O O Si Si O O O O O O Si O O O O O Si O Si Si O Si O O O O Hf O Hf Hf Hf O O O O O O Hf Hf Hf O O O Hf Hf Hf O O O O O Hf O O O O Hf Hf O O Hf O Hf O O O Hf Hf O O O Hf Hf O O Hf O Hf Hf O Hf O Hf O O O O O O O O O O O O O Ac O O O O Ac O O O O Ac O O Ac Ac Ac Ac O Ac", "tags": "00011101010000001100100100011011000111101101111110000000010110110001011022212212211211211212211211212222111122221212121212111122212211111111222211111111111111111111", "positions_angstrom": [[7.484, 8.54, 6.352], [7.099, 0.85, 6.34], [1.597, 6.34, 6.009], [5.195, 10.161, 11.741], [5.117, 4.512, 12.69], [8.005, 9.909, 11.744], [4.735, 9.194, 9.018], [1.307, 9.911, 13.183], [6.748, 2.186, 5.474], [0.099, 9.894, 12.037], [2.865, 2.581, 6.476], [6.34, 3.605, 7.584], [8.898, 7.745, 6.398], [1.711, 3.65, 6.04], [1.023, 4.974, 6.651], [5.766, 0.5, 7.24], [9.861, 2.578, 16.405], [7.824, 4.207, 12.364], [5.43, 6.338, 6.115], [4.28, 2.982, 5.836], [6.896, 1.747, 11.879], [6.027, 9.98, 8.49], [9.657, 0.68, 8.17], [9.489, 2.43, 11.456], [5.428, 6.012, 7.73], [2.886, 7.628, 7.966], [1.308, 4.886, 8.253], [2.884, 5.378, 11.108], [1.692, 6.28, 10.374], [9.919, 5.189, 6.459], [6.678, 0.317, 9.687], [4.233, 6.318, 11.182], [6.574, 5.019, 8.367], [10.076, 2.051, 8.965], [5.82, 3.424, 6.043], [1.45, 2.668, 10.432], [6.669, 0.275, 11.287], [2.245, 4.961, 12.518], [0.797, 3.25, 16.538], [6.456, 7.503, 5.685], [3.636, 1.336, 10.402], [10.112, 4.646, 10.126], [7.07, 8.876, 7.9], [7.868, 5.113, 17.595], [5.676, 5.461, 11.481], [6.327, 4.967, 10.002], [8.16, 2.669, 12.403], [3.618, 10.436, 11.248], [9.438, 9.422, 10.932], [3.097, 2.569, 8.076], [2.08, 8.963, 5.88], [1.762, 10.338, 6.71], [2.645, 7.499, 6.361], [8.332, 1.097, 7.36], [2.472, 10.2, 8.154], [7.482, 9.965, 5.54], [10.321, 6.966, 8.41], [2.84, 9.189, 10.481], [4.007, 6.961, 5.672], [0.561, 5.8, 9.34], [2.754, 10.49, 12.622], [2.395, 1.121, 5.956], [9.534, 10.12, 9.446], [3.456, 4.101, 10.212], [0.201, 0.15, 7.04], [9.241, 6.435, 7.288], [7.943, 5.784, 7.98], [10.382, 2.975, 10.232], [3.154, 8.936, 8.888], [9.414, 7.845, 10.917], [2.912, 2.655, 9.709], [5.884, 4.93, 5.387], [5.658, 4.239, 22.596], [5.66, 7.739, 22.589], [8.186, 0.746, 22.79], [9.64, 6.676, 21.108], [8.183, 7.744, 22.787], [4.402, 0.739, 24.173], [6.14, 7.787, 20.186], [9.651, 4.242, 24.185], [2.932, 7.736, 22.78], [5.835, 4.848, 19.568], [3.3, 3.9, 19.633], [0.411, 0.752, 22.592], [5.159, 1.876, 19.49], [1.413, 6.174, 20.77], [4.403, 4.237, 24.179], [3.739, 2.253, 18.015], [2.145, 7.861, 19.698], [5.691, 2.491, 24.553], [9.446, 0.48, 19.78], [0.407, 4.239, 22.602], [9.652, 7.742, 24.174], [7.828, 6.841, 16.361], [1.249, 4.202, 19.952], [3.252, 2.485, 24.608], [6.47, 7.65, 18.234], [1.339, 2.488, 20.936], [0.443, 9.494, 24.536], [2.104, 1.238, 18.753], [1.82, 9.49, 23.069], [0.409, 7.738, 22.592], [2.936, 0.742, 22.783], [3.253, 9.487, 24.594], [1.066, 4.389, 15.4], [7.425, 0.964, 19.8], [5.019, 3.485, 20.648], [9.709, 4.89, 20.063], [8.502, 5.997, 24.607], [9.655, 0.743, 24.177], [5.662, 0.749, 22.594], [1.816, 2.489, 23.082], [9.696, 8.081, 19.948], [5.691, 9.49, 24.541], [7.241, 8.639, 15.537], [7.068, 5.992, 23.079], [0.943, 0.583, 20.215], [8.183, 4.242, 22.799], [6.614, 6.631, 12.158], [3.253, 5.992, 24.605], [7.838, 4.363, 19.405], [7.07, 9.494, 23.077], [7.07, 2.739, 20.952], [9.492, 7.562, 17.298], [9.45, 9.304, 18.243], [7.792, 2.555, 18.535], [4.4, 7.737, 24.169], [1.815, 5.986, 23.081], [8.504, 9.493, 24.605], [5.981, 9.847, 16.698], [0.442, 5.994, 24.553], [7.067, 2.493, 23.084], [7.54, 6.273, 20.87], [1.873, 9.488, 20.987], [1.041, 9.364, 18.638], [2.211, 6.977, 17.926], [0.978, 3.966, 18.031], [6.869, 9.538, 20.791], [10.06, 10.143, 16.577], [4.387, 0.609, 17.14], [8.504, 2.492, 24.613], [5.691, 5.991, 24.545], [0.443, 2.489, 24.556], [2.932, 4.238, 22.796], [4.448, 8.715, 15.95], [4.497, 5.997, 17.451], [7.45, 10.207, 18.194], [8.491, 2.19, 13.903], [2.147, 2.282, 16.355], [1.489, 8.51, 14.006], [8.881, 10.427, 14.553], [0.852, 0.483, 14.296], [6.13, 6.043, 15.575], [4.148, 7.7, 19.857], [4.57, 3.64, 16.823], [2.006, 10.33, 16.455], [3.346, 6.012, 15.178], [6.844, 0.79, 15.665], [3.34, 3.828, 14.258], [8.95, 6.16, 12.458], [4.912, 7.402, 13.984], [0.957, 6.708, 15.758], [9.093, 6.368, 14.883], [7.559, 3.071, 16.083]]}, "structure_after_r2SCAN": {"cell_angstrom": [10.5, 10.5, 30.0], "elements": "Si Si O O O O O Si O O Si O O O Si O O O Si O O Si Si O O O O Si O O O O Si O Si O Si O Si O O O O O Si O Si Si Si O O Si Si O O O O O O Si O O O O O Si O Si Si O Si O O O O Hf O Hf Hf Hf O O O O O O Hf Hf Hf O O O Hf Hf Hf O O O O O Hf O O O O Hf Hf O O Hf O Hf O O O Hf Hf O O O Hf Hf O O Hf O Hf Hf O Hf O Hf O O O O O O O O O O O O O Ac O O O O Ac O O O O Ac O O Ac Ac Ac Ac O Ac", "tags": "00011101010000001100100100011011000111101101111110000000010110110001011022212212211211211212211211212222111122221212121212111122212211111111222211111111111111111111", "positions_angstrom": [[7.484, 8.54, 6.352], [7.099, 0.85, 6.34], [1.597, 6.34, 6.009], [5.252, 10.158, 11.691], [5.228, 4.524, 12.766], [8.064, 9.996, 11.709], [4.735, 9.194, 9.018], [1.341, 10.12, 13.08], [6.748, 2.186, 5.474], [0.164, 10.145, 11.912], [2.865, 2.581, 6.476], [6.34, 3.605, 7.584], [8.898, 7.745, 6.398], [1.711, 3.65, 6.04], [1.023, 4.974, 6.651], [5.766, 0.5, 7.24], [9.809, 2.665, 16.058], [7.58, 4.389, 11.7], [5.43, 6.338, 6.115], [4.28, 2.982, 5.836], [6.864, 1.795, 11.819], [6.027, 9.98, 8.49], [9.657, 0.68, 8.17], [9.427, 2.549, 11.401], [5.428, 6.012, 7.73], [2.886, 7.628, 7.966], [1.308, 4.886, 8.253], [2.997, 5.452, 11.043], [1.833, 6.384, 10.256], [9.919, 5.189, 6.459], [6.699, 0.342, 9.651], [4.386, 6.29, 11.21], [6.574, 5.019, 8.367], [10.076, 2.051, 8.965], [5.82, 3.424, 6.043], [1.467, 2.63, 10.426], [6.71, 0.3, 11.249], [2.242, 5.07, 12.396], [0.726, 3.372, 16.25], [6.456, 7.503, 5.685], [3.704, 1.367, 10.363], [10.212, 4.688, 10.142], [7.07, 8.876, 7.9], [7.899, 5.527, 17.403], [5.926, 5.358, 11.523], [6.227, 4.961, 9.922], [7.995, 2.921, 12.149], [3.679, 10.465, 11.197], [9.496, 9.511, 10.926], [3.097, 2.569, 8.076], [2.08, 8.963, 5.88], [1.762, 10.338, 6.71], [2.645, 7.499, 6.361], [8.332, 1.097, 7.36], [2.472, 10.2, 8.154], [7.482, 9.965, 5.54], [10.321, 6.966, 8.41], [2.86, 9.212, 10.474], [4.007, 6.961, 5.672], [0.634, 5.85, 9.337], [2.867, 10.53, 12.58], [2.395, 1.121, 5.956], [9.526, 10.116, 9.406], [3.467, 4.127, 10.16], [0.201, 0.15, 7.04], [9.241, 6.435, 7.288], [7.943, 5.784, 7.98], [10.416, 3.004, 10.207], [3.154, 8.936, 8.888], [9.565, 7.94, 10.962], [2.934, 2.677, 9.703], [5.884, 4.93, 5.387], [5.75, 4.631, 22.289], [5.752, 8.132, 22.283], [8.277, 1.138, 22.484], [9.737, 7.012, 20.815], [8.274, 8.136, 22.48], [4.493, 1.131, 23.867], [6.163, 8.172, 19.897], [9.743, 4.634, 23.878], [3.023, 8.128, 22.474], [5.901, 5.235, 19.322], [3.365, 4.307, 19.269], [0.502, 1.144, 22.285], [5.223, 2.252, 19.242], [1.507, 6.497, 20.51], [4.494, 4.629, 23.872], [3.819, 2.535, 17.732], [2.167, 8.228, 19.462], [5.783, 2.883, 24.246], [9.518, 0.867, 19.515], [0.499, 4.632, 22.296], [9.743, 8.135, 23.867], [7.875, 7.239, 16.112], [1.316, 4.539, 19.595], [3.344, 2.877, 24.301], [6.461, 8.092, 17.951], [1.416, 2.883, 20.656], [0.535, 9.886, 24.23], [2.224, 1.608, 18.564], [1.911, 9.882, 22.762], [0.501, 8.13, 22.285], [3.027, 1.134, 22.476], [3.344, 9.879, 24.288], [0.978, 4.534, 15.136], [7.526, 1.333, 19.449], [5.06, 3.864, 20.346], [9.789, 5.246, 19.787], [8.593, 6.39, 24.3], [9.746, 1.135, 23.87], [5.754, 1.142, 22.287], [1.907, 2.882, 22.775], [9.972, 8.416, 19.694], [5.782, 9.882, 24.234], [7.423, 9.046, 15.301], [7.159, 6.384, 22.772], [1.024, 0.94, 19.929], [8.274, 4.635, 22.492], [6.745, 6.671, 12.119], [3.344, 6.384, 24.298], [7.91, 4.722, 19.149], [7.162, 9.886, 22.77], [7.144, 3.123, 20.672], [9.497, 7.84, 17.169], [9.554, 9.636, 17.984], [7.826, 2.942, 18.233], [4.492, 8.129, 23.862], [1.907, 6.379, 22.774], [8.596, 9.885, 24.298], [6.07, 10.144, 16.409], [0.533, 6.386, 24.246], [7.159, 2.885, 22.777], [7.631, 6.685, 20.564], [1.992, 9.887, 20.734], [1.134, 9.78, 18.436], [2.228, 7.354, 17.708], [0.869, 4.156, 17.735], [6.951, 9.895, 20.512], [10.253, 10.279, 16.322], [4.464, 0.846, 16.994], [8.595, 2.884, 24.306], [5.783, 6.383, 24.239], [0.535, 2.881, 24.249], [3.023, 4.63, 22.489], [4.533, 9.018, 15.665], [4.532, 6.351, 17.226], [7.57, 10.559, 17.914], [8.304, 2.896, 13.702], [2.178, 2.518, 16.159], [1.421, 8.746, 13.941], [9.045, 11.14, 14.518], [1.009, 0.82, 14.1], [6.208, 6.325, 15.395], [4.177, 8.057, 19.617], [4.733, 3.874, 16.516], [2.225, 10.454, 16.208], [3.342, 6.219, 15.057], [6.778, 1.222, 15.471], [3.293, 3.935, 14.188], [9.121, 6.146, 12.353], [4.903, 7.522, 13.692], [0.953, 6.884, 15.594], [9.101, 6.547, 14.718], [7.255, 3.633, 15.8]]}, "run_times": ["melt and quench of 2 cells with the learned potential PET-MAD, 64 runs (164 atoms): 2,915 to 5,634 s each on 4 vCPUs (AMD EPYC, Intel Xeon).", "r²SCAN relaxation, 128 runs (164 atoms): 361 to 2,056 s each on 16 vCPUs (AMD EPYC, Intel Xeon).", "HSE06 single point, 4 runs (164 atoms): 862 to 1,192 s each on 16 vCPUs (AMD EPYC)."]}